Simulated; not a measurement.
{"formula": "MnWO4", "space_group": "P2/c", "property": "how the gap and the moments change with volume and pressure", "method": {"name": "a calculation under pressure, starting from the crystal as relaxed in PBE+U (U = 3.9 eV on Mn and 6.2 eV on W)", "program": "our DFT code", "run_in": "PBE+U", "as_run": ["Our DFT code calculated the response to pressure, in PBE+U."], "in_general": "The crystal is held at 2% less and more volume, or 1% if its gap is narrow, with its shape and atoms relaxed, in the ground state's own method and magnetic order. The gap is that method's own, and not a hybrid's. No slope counts where the two sides differ widely, as when another band edge or spin state takes over. Our DFT code or VASP gives each cell's forces, stress, moments and levels. Our DFT code relaxes the atoms, and our own scripts do so for VASP, whose stress they correct for its cutoff. They also choose the cells and take differences."}, "values": {"gap's_slope_with_the_logarithm_of_the_volume_in_eV": 4.02, "gap's_slope_with_pressure_in_meV_per_GPa": -33.5, "least_direct_gap's_slope_with_the_logarithm_of_the_volume_in_eV": 4.31, "growth_of_the_moments_for_1%_more_volume_in_%": 0.11, "bulk_modulus_under_hydrostatic_pressure_in_GPa": 120}, "structure": {"cell": {"a": 4.895, "b": 5.866, "c": 5.059, "beta": 91.27}, "sites": [["Mn", "2e", 0, 0.1828, 0.25], ["W", "2f", 0.5, 0.6776, 0.25], ["O", "4g", 0.2494, 0.13, 0.6064], ["O", "4g", 0.2924, 0.3971, 0.0578]], "relaxed_in": "PBE+U (U = 3.9 eV on Mn and 6.2 eV on W)", "starting_structure": "a measured one from the Crystallography Open Database"}, "notes_on_the_results": {"notes": ["Our DFT code calculated the response to pressure, in PBE+U.", "Under pressure: with 2% less and more volume (steps of 0.02 in ln V), and the shape and atoms relaxed, in the same magnetic order, the pressure changes by +2.55 and −2.25 GPa, which is a bulk modulus of 120 GPa. Each 1% of volume changes a by 0.34%, b by 0.46% and c by 0.21%.", "The PBE+U gap changes by −83 meV when squeezed and by +78 meV when stretched, so dE/d ln V is 4.02 eV and dE/dP is −33.5 meV per GPa.", "The least direct gap changes by −88 meV when squeezed and by +84 meV when stretched, so its dE/d ln V is 4.31 eV and its dE/dP is −35.9 meV per GPa.", "The integral of the spin density's size, which is 0.82 μB per atom, changes by −0.22% when squeezed and by +0.22% when stretched, so d ln m/d ln V is 0.11."]}, "run_times": {"this_calculation": ["Our DFT code, PBE+U relaxation in a fixed cell, 9 runs (12 atoms, 256 k-points, spin-polarised): from 68 s (6 steps) to 4.5 min (7 steps) on 16 vCPUs (Intel Xeon), summing to 24 min.", "Our DFT code, PBE+U single point with band energies, 3 runs (12 atoms, 256 k-points, spin-polarised): from 25 s to 75 s (both of those: bands at 97 k-points) on 16 vCPUs (Intel Xeon), summing to 2.9 min.", "Together these used 7.3 vCPU-hours."]}}